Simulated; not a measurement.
{"formula": "SrZn2Al6", "space_group": "P4/mmm", "property": "relaxed structure and formation energy", "method": {"name": "r²SCAN", "program": "dft", "known_error": "On alloys and other crystals with few anions or none in our tests, it missed measured formation enthalpies by 0.05 eV per atom and volumes by 1.5% on average. Its competing phases and elements may have used any of our builds. Put on one zero, their energies agreed within 0.13 meV per atom in nine of ten, but about one magnetic run in fifty ended in another state."}, "notes": ["A learned potential took the relaxation's first steps, and DFT finished it. No distortion of lower symmetry was looked for, except any that an order of spins or orbitals brings, so the crystal may be unstable against one.", "The hull is built from a list of measured and predicted phases of these elements, in the same method. Most of those were relaxed by a learned potential and then loosely by DFT, which in a few left the potential's cell as it was.", "The states at the Fermi level are averaged over about 0.1 eV.", "A label such as Al1 counts that element's sites, in the structure's order.", "The formation energy is relative to fcc Sr (ferromagnetic in r²SCAN, unlike the real metal; the moments lower that metal by about 8 meV per Sr atom), hcp Zn and fcc Al.", "Our list of phases has no other structure of this formula, so none was compared."], "structure": {"cell": {"a": 4.108, "c": 9.833}, "sites": [["Sr", "1a", 0, 0, 0], ["Zn", "2h", 0.5, 0.5, 0.1325], ["Al", "1b", 0, 0, 0.5], ["Al", "1d", 0.5, 0.5, 0.5], ["Al", "4i", 0, 0.5, 0.2992]], "relaxed_in": "r²SCAN", "before_relaxation": {"source": "a calculated one from the Alexandria database", "space_group": "P4/mmm", "cell": {"a": 4.154, "c": 9.887}, "sites": [["Sr", "1a", 0, 0, 0], ["Zn", "2h", 0.5, 0.5, 0.1325], ["Al", "1b", 0, 0, 0.5], ["Al", "1d", 0.5, 0.5, 0.5], ["Al", "4i", 0, 0.5, 0.3016]]}}, "values": {"formation_energy_eV_per_atom": -0.126, "energy_above_hull_meV_per_atom": 63, "cohesive_energy_eV_per_atom": 3.05, "band_gap_eV": 0.0, "states_at_fermi_level_per_eV_per_atom": 0.43, "unenhanced_sommerfeld_coefficient_mJ_per_K2_per_mol_of_atoms": 1.01, "density_g_per_cm3": 3.81, "volume_Å3_per_atom": 18.44, "magnetic_order": "none", "dimensions_of_bonding": 3, "is_polar": false, "nearest_neighbours_Å": {"Zn–Zn": 2.61, "Zn–Al": 2.63, "Al–Al": 2.85, "Sr–Zn": 3.18}, "neighbours": {"Sr": "8 Zn at 3.18 Å and 8 Al at 3.59 Å", "Zn": "1 Zn at 2.61 Å, 4 Al at 2.63 Å and 4 Sr at 3.18 Å", "Al1": "12 Al (8 at 2.85 and 4 at 2.90 Å) [cuboctahedron]", "Al2": "12 Al (8 at 2.85 and 4 at 2.90 Å) [cuboctahedron]", "Al3": "2 Zn at 2.63 Å, 8 Al (4 at 2.85 and 4 at 2.90 Å) and 2 Sr at 3.59 Å"}, "lowest_mixture_of_other_formulas": [{"formula": "SrZnAl3", "space_group": "I4mm", "share_of_atoms": 0.508, "formation_energy_eV_per_atom": -0.316, "structure_is_by_analogy": true}, {"formula": "Al", "share_of_atoms": 0.362}, {"formula": "Sr4Zn51", "space_group": "R-3", "share_of_atoms": 0.13, "formation_energy_eV_per_atom": -0.219, "structure_is_from": "the Materials Project"}], "energy_above_that_mixture_meV_per_atom": 63}, "notes_on_the_results": {"notes": ["No moments survive from a start with parallel spins."]}, "run_times": {"relaxation_and_ground_state": ["The learned potential PET-MAD, first guess at the structure, which DFT may not use (9 atoms): 13 s on 4 vCPUs (AMD EPYC).", "r²SCAN single point, 4 runs (9 atoms): from 7 s (64 k-points, spin-polarised) to 13 s (576 k-points) on 4 vCPUs (AMD EPYC), summing to 36 s.", "r²SCAN relaxation (9 atoms, 256 k-points, 5 steps): 15 s on 4 vCPUs (AMD EPYC).", "r²SCAN single point with band energies (9 atoms, 256 k-points, bands at 148 k-points): 6 s on 16 vCPUs (AMD EPYC).", "Together these used 5.9 vCPU-minutes."]}}